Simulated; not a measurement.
{"material": "amorphous Sc₀.₈Ba₀.₂O₁.₄ on 4H-SiC", "family": "amorphous insulators on GaN and silicon carbide", "design": {"channel": "4H-SiC", "host": "Sc", "guest": "Ba", "share": 0.2, "nitrogen": 0}, "what": "one periodic stack of amorphous Sc₀.₈Ba₀.₂O₁.₄ and 4H-SiC(0001), with two interfaces", "formula": "Ba8Sc32C120H24O68Si120", "method": "Quenched from the melt with the learned potential PET-MAD, and partly relaxed in r²SCAN with the channel's inner planes held. The barriers use this stack's line-up, HSE06 edges for the channel, and dielectric-dependent PBE0 edges for the vibrating glass. The channel is two mirrored halves, whose backs are capped with hydrogen and face each other across a gap.", "check_against_measurements": {"summary": "Barriers for holes were compared with 18 photoemission values from three groups, mostly of simple oxides on GaN. A change of insulator within one group's values was 0.63 eV off, against 1.03 eV for predicting no change, but among the metal oxides alone it was hardly better than predicting no change. Barriers for electrons failed the same check (1.6 eV off, no better than no change), and oxynitrides, the interface's own dipole and the other properties are unchecked.", "properties": {"barrier for holes": {"bar": "missed, with an error in a change of 0.63 eV, where 0.5 was allowed and predicting no change gives 1.03", "least_change_taken_as_resolved": "0.65 eV"}}, "failed": {"barrier for electrons": "an error in a change of 1.63 eV, against a bar of 0.50 and 1.60 for predicting no change"}}, "known_limit": "Against 12 measured cases on GaN and SiC, ten of this method's conduction edges were within about 0.8 eV, as often high as low. MgO's was about 3 eV too low, and that of an oxide of Al and Ti 1.5 eV too high. So a change in the barrier for electrons between insulators was no better than predicting none.", "caveats": ["By our own rule, a cell is partly crystallised if its cations' strongest Bragg peak is over half a perfect crystal's. Glassy ones have 0.15 to 0.4 of it, and some lie between.", "The hybrid's gaps of these glasses can miss those of real films by about 2 eV either way. Silica's is 9.9 eV against a measured 8.9 (Afanas'ev and Stesmans, 2000), and MgO's barriers on GaN are 2.3 eV for holes and 0.1 for electrons, against a measured 1.2 and 2.8 (Supardan and colleagues, 2019)."], "quench_ps": 13.8, "partly_crystallised": false, "strongest_bragg_peak_of_the_cations": 0.217, "barriers_ev": {"electrons": 0.161, "holes": 2.306}, "r2scan_gap_at_one_k_point_ev": 2.062, "largest_force_left_ev_angstrom": 0.34, "structure_from_learned_potential": {"lattice_angstrom": [[9.228, 5.328, 0.0], [-9.228, 5.328, 0.0], [0.0, 0.0, 45.652]], "sites_fractional": [["Si", 0.0012, 0.5026, 0.6], ["Si", 0.1624, 0.8307, 0.5998], ["Si", 0.0014, 0.0045, 0.599], ["Si", 0.1697, 0.3366, 0.6004], ["Si", 0.3358, 0.6682, 0.6003], ["Si", 0.3321, 0.1668, 0.5983], ["Si", 0.499, 0.4975, 0.6017], ["Si", 0.6722, 0.8335, 0.6008], ["Si", 0.4954, 0.0006, 0.6013], ["Si", 0.6644, 0.3353, 0.6007], ["Si", 0.8307, 0.6651, 0.6012], ["Si", 0.8309, 0.1682, 0.6], ["C", 0.1676, 0.6668, 0.5864], ["C", 0.3303, 0.9985, 0.586], ["C", 0.1674, 0.1702, 0.5858], ["C", 0.335, 0.5009, 0.5869], ["C", 0.5031, 0.8362, 0.5878], ["C", 0.4993, 0.3335, 0.5862], ["C", 0.6649, 0.6638, 0.5869], ["C", 0.8339, 0.003, 0.5862], ["C", 0.6637, 0.1672, 0.5873], ["C", 0.8335, 0.5007, 0.5869], ["C", 0.9965, 0.8333, 0.5867], ["C", 0.0009, 0.3346, 0.5869], ["Si", 0.1668, 0.6666, 0.5451], ["Si", 0.333, 0.9995, 0.545], ["Si", 0.1667, 0.1675, 0.5447], ["Si", 0.3338, 0.5001, 0.5454], ["Si", 0.5007, 0.834, 0.5458], ["Si", 0.5002, 0.3338, 0.5451], ["Si", 0.6661, 0.6658, 0.5455], ["Si", 0.8331, 0.0004, 0.545], ["Si", 0.6658, 0.1665, 0.5455], ["Si", 0.8333, 0.5003, 0.5453], ["Si", 0.9989, 0.833, 0.5453], ["Si", 0.0004, 0.3336, 0.5453], ["C", 0.1667, 0.5, 0.5315], ["C", 0.3333, 0.8333, 0.5315], ["C", 0.1667, 1.0, 0.5315], ["C", 0.3333, 0.3333, 0.5315], ["C", 0.5, 0.6667, 0.5315], ["C", 0.5, 0.1667, 0.5315], ["C", 0.6667, 0.5, 0.5315], ["C", 0.8333, 0.8333, 0.5315], ["C", 0.6667, 1.0, 0.5315], ["C", 0.8333, 0.3333, 0.5315], ["C", 0.0, 0.6667, 0.5315], ["C", 0.0, 0.1667, 0.5315], ["Si", 0.1667, 0.5, 0.49], ["Si", 0.3333, 0.8333, 0.49], ["Si", 0.1667, 1.0, 0.49], ["Si", 0.3333, 0.3333, 0.49], ["Si", 0.5, 0.6667, 0.49], ["Si", 0.5, 0.1667, 0.49], ["Si", 0.6667, 0.5, 0.49], ["Si", 0.8333, 0.8333, 0.49], ["Si", 0.6667, 1.0, 0.49], ["Si", 0.8333, 0.3333, 0.49], ["Si", 0.0, 0.6667, 0.49], ["Si", 0.0, 0.1667, 0.49], ["C", 0.1667, 0.6667, 0.4762], ["C", 0.3333, 0.0, 0.4762], ["C", 0.1667, 0.1667, 0.4762], ["C", 0.3333, 0.5, 0.4762], ["C", 0.5, 0.8333, 0.4762], ["C", 0.5, 0.3333, 0.4762], ["C", 0.6667, 0.6667, 0.4762], ["C", 0.8333, 0.0, 0.4762], ["C", 0.6667, 0.1667, 0.4762], ["C", 0.8333, 0.5, 0.4762], ["C", 0.0, 0.8333, 0.4762], ["C", 0.0, 0.3333, 0.4762], ["Si", 0.1667, 0.6667, 0.4348], ["Si", 0.3333, 0.0, 0.4348], ["Si", 0.1667, 0.1667, 0.4348], ["Si", 0.3333, 0.5, 0.4348], ["Si", 0.5, 0.8333, 0.4348], ["Si", 0.5, 0.3333, 0.4348], ["Si", 0.6667, 0.6667, 0.4348], ["Si", 0.8333, 0.0, 0.4348], ["Si", 0.6667, 0.1667, 0.4348], ["Si", 0.8333, 0.5, 0.4348], ["Si", 0.0, 0.8333, 0.4348], ["Si", 0.0, 0.3333, 0.4348], ["C", 1.0, 0.5, 0.4212], ["C", 0.1667, 0.8333, 0.4212], ["C", 0.0, 0.0, 0.4212], ["C", 0.1667, 0.3333, 0.4212], ["C", 0.3333, 0.6667, 0.4212], ["C", 0.3333, 0.1667, 0.4212], ["C", 0.5, 0.5, 0.4212], ["C", 0.6667, 0.8333, 0.4212], ["C", 0.5, 1.0, 0.4212], ["C", 0.6667, 0.3333, 0.4212], ["C", 0.8333, 0.6667, 0.4212], ["C", 0.8333, 0.1667, 0.4212], ["Si", 1.0, 0.5, 0.3797], ["Si", 0.1667, 0.8333, 0.3797], ["Si", 0.0, 0.0, 0.3797], ["Si", 0.1667, 0.3333, 0.3797], ["Si", 0.3333, 0.6667, 0.3797], ["Si", 0.3333, 0.1667, 0.3797], ["Si", 0.5, 0.5, 0.3797], ["Si", 0.6667, 0.8333, 0.3797], ["Si", 0.5, 1.0, 0.3797], ["Si", 0.6667, 0.3333, 0.3797], ["Si", 0.8333, 0.6667, 0.3797], ["Si", 0.8333, 0.1667, 0.3797], ["C", 0.1667, 0.6667, 0.3659], ["C", 0.3333, 0.0, 0.3659], ["C", 0.1667, 0.1667, 0.3659], ["C", 0.3333, 0.5, 0.3659], ["C", 0.5, 0.8333, 0.3659], ["C", 0.5, 0.3333, 0.3659], ["C", 0.6667, 0.6667, 0.3659], ["C", 0.8333, 0.0, 0.3659], ["C", 0.6667, 0.1667, 0.3659], ["C", 0.8333, 0.5, 0.3659], ["C", 0.0, 0.8333, 0.3659], ["C", 0.0, 0.3333, 0.3659], ["H", 0.1667, 0.6667, 0.3424], ["H", 0.3333, 0.0, 0.3424], ["H", 0.1667, 0.1667, 0.3424], ["H", 0.3333, 0.5, 0.3424], ["H", 0.5, 0.8333, 0.3424], ["H", 0.5, 0.3333, 0.3424], ["H", 0.6667, 0.6667, 0.3424], ["H", 0.8333, 0.0, 0.3424], ["H", 0.6667, 0.1667, 0.3424], ["H", 0.8333, 0.5, 0.3424], ["H", 0.0, 0.8333, 0.3424], ["H", 0.0, 0.3333, 0.3424], ["Si", 0.0021, 0.504, 0.9989], ["Si", 0.1654, 0.8344, 0.9995], ["Si", 0.9962, 0.003, 0.999], ["Si", 0.1662, 0.3338, 0.0004], ["Si", 0.3328, 0.6717, 0.0003], ["Si", 0.3302, 0.166, 0.0001], ["Si", 0.4991, 0.5041, 0.0007], ["Si", 0.6642, 0.8351, 0.9998], ["Si", 0.5042, 0.0062, 0.9997], ["Si", 0.6623, 0.3377, 0.9988], ["Si", 0.828, 0.6679, 0.0002], ["Si", 0.8327, 0.1707, 0.9992], ["C", 0.1657, 0.6698, 0.0138], ["C", 0.3326, 0.0004, 0.0131], ["C", 0.1638, 0.1665, 0.0135], ["C", 0.3306, 0.5029, 0.0137], ["C", 0.4991, 0.8367, 0.0137], ["C", 0.4954, 0.3339, 0.014], ["C", 0.665, 0.6692, 0.0145], ["C", 0.8321, 0.0031, 0.0134], ["C", 0.6677, 0.1721, 0.0133], ["C", 0.8338, 0.5027, 0.0127], ["C", 0.9989, 0.8363, 0.0126], ["C", 0.0004, 0.3366, 0.0131], ["Si", 0.1663, 0.6672, 0.0551], ["Si", 0.3333, 0.9999, 0.0549], ["Si", 0.166, 0.1666, 0.0551], ["Si", 0.3327, 0.5005, 0.0551], ["Si", 0.4999, 0.8339, 0.055], ["Si", 0.4992, 0.3332, 0.055], ["Si", 0.6665, 0.667, 0.0554], ["Si", 0.8333, 0.0006, 0.0548], ["Si", 0.6669, 0.1677, 0.0548], ["Si", 0.8334, 0.5002, 0.0546], ["Si", 0.9999, 0.834, 0.0547], ["Si", 0.9999, 0.334, 0.0548], ["C", 0.1667, 0.5, 0.0688], ["C", 0.3333, 0.8333, 0.0688], ["C", 0.1667, 1.0, 0.0688], ["C", 0.3333, 0.3333, 0.0688], ["C", 0.5, 0.6667, 0.0688], ["C", 0.5, 0.1667, 0.0688], ["C", 0.6667, 0.5, 0.0688], ["C", 0.8333, 0.8333, 0.0688], ["C", 0.6667, 1.0, 0.0688], ["C", 0.8333, 0.3333, 0.0688], ["C", 0.0, 0.6667, 0.0688], ["C", 0.0, 0.1667, 0.0688], ["Si", 0.1667, 0.5, 0.1103], ["Si", 0.3333, 0.8333, 0.1103], ["Si", 0.1667, 1.0, 0.1103], ["Si", 0.3333, 0.3333, 0.1103], ["Si", 0.5, 0.6667, 0.1103], ["Si", 0.5, 0.1667, 0.1103], ["Si", 0.6667, 0.5, 0.1103], ["Si", 0.8333, 0.8333, 0.1103], ["Si", 0.6667, 1.0, 0.1103], ["Si", 0.8333, 0.3333, 0.1103], ["Si", 0.0, 0.6667, 0.1103], ["Si", 0.0, 0.1667, 0.1103], ["C", 0.1667, 0.6667, 0.1241], ["C", 0.3333, 0.0, 0.1241], ["C", 0.1667, 0.1667, 0.1241], ["C", 0.3333, 0.5, 0.1241], ["C", 0.5, 0.8333, 0.1241], ["C", 0.5, 0.3333, 0.1241], ["C", 0.6667, 0.6667, 0.1241], ["C", 0.8333, 0.0, 0.1241], ["C", 0.6667, 0.1667, 0.1241], ["C", 0.8333, 0.5, 0.1241], ["C", 0.0, 0.8333, 0.1241], ["C", 0.0, 0.3333, 0.1241], ["Si", 0.1667, 0.6667, 0.1655], ["Si", 0.3333, 0.0, 0.1655], ["Si", 0.1667, 0.1667, 0.1655], ["Si", 0.3333, 0.5, 0.1655], ["Si", 0.5, 0.8333, 0.1655], ["Si", 0.5, 0.3333, 0.1655], ["Si", 0.6667, 0.6667, 0.1655], ["Si", 0.8333, 0.0, 0.1655], ["Si", 0.6667, 0.1667, 0.1655], ["Si", 0.8333, 0.5, 0.1655], ["Si", 0.0, 0.8333, 0.1655], ["Si", 0.0, 0.3333, 0.1655], ["C", 1.0, 0.5, 0.1791], ["C", 0.1667, 0.8333, 0.1791], ["C", 0.0, 0.0, 0.1791], ["C", 0.1667, 0.3333, 0.1791], ["C", 0.3333, 0.6667, 0.1791], ["C", 0.3333, 0.1667, 0.1791], ["C", 0.5, 0.5, 0.1791], ["C", 0.6667, 0.8333, 0.1791], ["C", 0.5, 1.0, 0.1791], ["C", 0.6667, 0.3333, 0.1791], ["C", 0.8333, 0.6667, 0.1791], ["C", 0.8333, 0.1667, 0.1791], ["Si", 1.0, 0.5, 0.2206], ["Si", 0.1667, 0.8333, 0.2206], ["Si", 0.0, 0.0, 0.2206], ["Si", 0.1667, 0.3333, 0.2206], ["Si", 0.3333, 0.6667, 0.2206], ["Si", 0.3333, 0.1667, 0.2206], ["Si", 0.5, 0.5, 0.2206], ["Si", 0.6667, 0.8333, 0.2206], ["Si", 0.5, 1.0, 0.2206], ["Si", 0.6667, 0.3333, 0.2206], ["Si", 0.8333, 0.6667, 0.2206], ["Si", 0.8333, 0.1667, 0.2206], ["C", 0.1667, 0.6667, 0.2344], ["C", 0.3333, 0.0, 0.2344], ["C", 0.1667, 0.1667, 0.2344], ["C", 0.3333, 0.5, 0.2344], ["C", 0.5, 0.8333, 0.2344], ["C", 0.5, 0.3333, 0.2344], ["C", 0.6667, 0.6667, 0.2344], ["C", 0.8333, 0.0, 0.2344], ["C", 0.6667, 0.1667, 0.2344], ["C", 0.8333, 0.5, 0.2344], ["C", 0.0, 0.8333, 0.2344], ["C", 0.0, 0.3333, 0.2344], ["H", 0.1667, 0.6667, 0.2579], ["H", 0.3333, 0.0, 0.2579], ["H", 0.1667, 0.1667, 0.2579], ["H", 0.3333, 0.5, 0.2579], ["H", 0.5, 0.8333, 0.2579], ["H", 0.5, 0.3333, 0.2579], ["H", 0.6667, 0.6667, 0.2579], ["H", 0.8333, 0.0, 0.2579], ["H", 0.6667, 0.1667, 0.2579], ["H", 0.8333, 0.5, 0.2579], ["H", 0.0, 0.8333, 0.2579], ["H", 0.0, 0.3333, 0.2579], ["O", 0.022, 0.5185, 0.9626], ["Sc", 0.8805, 0.8452, 0.6619], ["O", 0.6654, 0.8346, 0.9647], ["O", 0.7294, 0.1973, 0.8119], ["O", 0.9374, 0.4529, 0.8346], ["O", 0.0842, 0.7164, 0.8658], ["O", 0.3246, 0.6779, 0.9639], ["Sc", 0.9394, 0.2376, 0.8229], ["Ba", 0.6345, 0.2485, 0.7433], ["O", 0.6688, 0.3478, 0.6366], ["Sc", 0.01, 0.5034, 0.8768], ["Sc", 0.3052, 0.8527, 0.8703], ["Sc", 0.7297, 0.3904, 0.8217], ["O", 0.994, 0.0079, 0.962], ["O", 0.2782, 0.7546, 0.822], ["O", 0.9128, 0.3343, 0.7501], ["O", 0.7994, 0.7819, 0.7642], ["O", 0.3471, 0.124, 0.6922], ["O", 0.0782, 0.8773, 0.8089], ["O", 0.8244, 0.662, 0.6374], ["O", 0.3985, 0.7856, 0.904], ["Sc", 0.1771, 0.5224, 0.6619], ["O", 0.1918, 0.4018, 0.7475], ["Sc", 0.1615, 0.055, 0.7151], ["O", 0.3143, 0.1552, 0.9638], ["O", 0.8788, 0.5043, 0.9066], ["O", 0.4842, 0.4338, 0.695], ["Sc", 0.1982, 0.4948, 0.9393], ["Sc", 0.7943, 0.882, 0.7229], ["O", 0.5639, 0.2782, 0.8473], ["Sc", 0.6613, 0.521, 0.6699], ["O", 0.2018, 0.5239, 0.8662], ["Sc", 0.8297, 0.3523, 0.6605], ["O", 0.8419, 0.1782, 0.9634], ["O", 0.1024, 0.665, 0.7734], ["O", 0.621, 0.4084, 0.7839], ["O", 0.4942, 0.5085, 0.9655], ["Sc", 0.5166, 0.0856, 0.8296], ["Sc", 0.6776, 0.6134, 0.7917], ["Ba", 0.6334, 0.9152, 0.7892], ["Sc", 0.1686, 0.3268, 0.8808], ["O", 0.3253, 0.163, 0.6344], ["O", 0.8323, 0.1804, 0.6362], ["O", 0.9197, 0.0566, 0.8031], ["O", 0.9877, 0.3402, 0.6849], ["O", 0.3152, 0.985, 0.9084], ["O", 0.5075, 0.3453, 0.905], ["Sc", 0.99, 0.9527, 0.7783], ["Sc", 0.327, 0.598, 0.8306], ["O", 0.9843, 0.0601, 0.7397], ["O", 0.99, 0.1882, 0.8593], ["Sc", 0.7874, 0.8145, 0.9355], ["O", 0.6495, 0.3447, 0.964], ["O", 0.3351, 0.6629, 0.636], ["O", 0.618, 0.8811, 0.7326], ["Sc", 0.0874, 0.4686, 0.7734], ["Sc", 0.3963, 0.3441, 0.9405], ["Ba", 0.4339, 0.5883, 0.7294], ["Sc", 0.59, 0.8416, 0.886], ["O", 0.1551, 0.827, 0.6353], ["O", 0.6965, 0.835, 0.6358], ["O", 0.1562, 0.2253, 0.6928], ["O", 0.5104, 0.0112, 0.9637], ["Sc", 0.5041, 0.5227, 0.8843], ["O", 0.3161, 0.0261, 0.8485], ["O", 0.1751, 0.3397, 0.6374], ["Sc", 0.0317, 0.6766, 0.8233], ["O", 0.4819, 0.5982, 0.7941], ["O", 0.1664, 0.8323, 0.962], ["O", 0.0346, 0.3512, 0.9118], ["O", 0.0067, 0.0196, 0.6349], ["O", 0.0585, 0.8854, 0.6899], ["Sc", 0.9897, 0.1695, 0.6613], ["O", 0.9811, 0.8279, 0.9171], ["O", 0.662, 0.703, 0.9018], ["O", 0.8236, 0.674, 0.9642], ["Ba", 0.5424, 0.8578, 0.6729], ["O", 0.8053, 0.9923, 0.9099], ["Sc", 0.1595, 0.9969, 0.934], ["O", 0.3364, 0.4639, 0.9128], ["Ba", 0.6893, 0.238, 0.9225], ["O", 0.2553, 0.6417, 0.6959], ["O", 0.4939, 0.4787, 0.6376], ["Ba", 0.3258, 0.2975, 0.8007], ["O", 0.8109, 0.6159, 0.8225], ["Sc", 0.0242, 0.2613, 0.7249], ["Sc", 0.2451, 0.8836, 0.7852], ["O", 0.5385, 0.9587, 0.8579], ["O", 0.0036, 0.5019, 0.6366], ["Sc", 0.9541, 0.6427, 0.9381], ["O", 0.148, 0.4021, 0.8086], ["O", 0.1829, 0.986, 0.7555], ["O", 0.5091, 0.6769, 0.8554], ["O", 0.454, 0.0294, 0.7863], ["Ba", 0.0172, 0.6486, 0.7158], ["Sc", 0.3721, 0.1887, 0.8774], ["Sc", 0.2982, 0.9932, 0.6575], ["O", 0.7731, 0.4397, 0.6924], ["Ba", 0.9657, 0.9246, 0.8643], ["O", 0.1757, 0.1539, 0.9052], ["Sc", 0.9624, 0.1543, 0.9342], ["Sc", 0.3608, 0.8629, 0.9402], ["O", 0.8518, 0.003, 0.6854], ["Sc", 0.3402, 0.3014, 0.6678], ["O", 0.3416, 0.345, 0.8566], ["O", 0.737, 0.7132, 0.6935], ["O", 0.4763, 0.0011, 0.6373], ["O", 0.1688, 0.3276, 0.9635]]}, "structure_after_r2scan": {"lattice_angstrom": [[9.228, 5.328, 0.0], [-9.228, 5.328, 0.0], [0.0, 0.0, 45.652]], "sites_fractional": [["Si", 0.0017, 0.5009, 0.5999], ["Si", 0.1631, 0.8288, 0.6008], ["Si", 0.0009, 0.9997, 0.5997], ["Si", 0.1695, 0.3334, 0.5999], ["Si", 0.336, 0.6673, 0.6], ["Si", 0.3341, 0.1659, 0.599], ["Si", 0.4991, 0.4969, 0.6016], ["Si", 0.6719, 0.8318, 0.6009], ["Si", 0.5013, 0.999, 0.601], ["Si", 0.6662, 0.3334, 0.6007], ["Si", 0.8311, 0.6628, 0.6011], ["Si", 0.8327, 0.1658, 0.5998], ["C", 0.1676, 0.6661, 0.5865], ["C", 0.3325, 0.9974, 0.587], ["C", 0.1677, 0.1666, 0.5864], ["C", 0.3348, 0.4993, 0.5868], ["C", 0.5038, 0.8338, 0.5873], ["C", 0.5004, 0.3325, 0.5866], ["C", 0.6654, 0.6626, 0.587], ["C", 0.8349, 0.0007, 0.5863], ["C", 0.6663, 0.1665, 0.587], ["C", 0.8342, 0.499, 0.5868], ["C", 0.9979, 0.8309, 0.5871], ["C", 0.0018, 0.3332, 0.5868], ["Si", 0.1666, 0.6666, 0.5452], ["Si", 0.3331, 0.9992, 0.5454], ["Si", 0.1667, 0.1668, 0.5449], ["Si", 0.3339, 0.4998, 0.5453], ["Si", 0.501, 0.8336, 0.5456], ["Si", 0.5004, 0.3335, 0.5452], ["Si", 0.666, 0.6655, 0.5456], ["Si", 0.8333, 1.0, 0.5452], ["Si", 0.6663, 0.1665, 0.5454], ["Si", 0.8334, 0.5, 0.5453], ["Si", 0.9992, 0.8325, 0.5454], ["Si", 0.0005, 0.3334, 0.5452], ["C", 0.1667, 0.5, 0.5315], ["C", 0.3333, 0.8333, 0.5315], ["C", 0.1667, 1.0, 0.5315], ["C", 0.3333, 0.3333, 0.5315], ["C", 0.5, 0.6667, 0.5315], ["C", 0.5, 0.1667, 0.5315], ["C", 0.6667, 0.5, 0.5315], ["C", 0.8333, 0.8333, 0.5315], ["C", 0.6667, 1.0, 0.5315], ["C", 0.8333, 0.3333, 0.5315], ["C", 0.0, 0.6667, 0.5315], ["C", 0.0, 0.1667, 0.5315], ["Si", 0.1667, 0.5, 0.49], ["Si", 0.3333, 0.8333, 0.49], ["Si", 0.1667, 1.0, 0.49], ["Si", 0.3333, 0.3333, 0.49], ["Si", 0.5, 0.6667, 0.49], ["Si", 0.5, 0.1667, 0.49], ["Si", 0.6667, 0.5, 0.49], ["Si", 0.8333, 0.8333, 0.49], ["Si", 0.6667, 1.0, 0.49], ["Si", 0.8333, 0.3333, 0.49], ["Si", 0.0, 0.6667, 0.49], ["Si", 0.0, 0.1667, 0.49], ["C", 0.1667, 0.6667, 0.4762], ["C", 0.3333, 0.0, 0.4762], ["C", 0.1667, 0.1667, 0.4762], ["C", 0.3333, 0.5, 0.4762], ["C", 0.5, 0.8333, 0.4762], ["C", 0.5, 0.3333, 0.4762], ["C", 0.6667, 0.6667, 0.4762], ["C", 0.8333, 0.0, 0.4762], ["C", 0.6667, 0.1667, 0.4762], ["C", 0.8333, 0.5, 0.4762], ["C", 0.0, 0.8333, 0.4762], ["C", 0.0, 0.3333, 0.4762], ["Si", 0.1667, 0.6667, 0.4348], ["Si", 0.3333, 0.0, 0.4348], ["Si", 0.1667, 0.1667, 0.4348], ["Si", 0.3333, 0.5, 0.4348], ["Si", 0.5, 0.8333, 0.4348], ["Si", 0.5, 0.3333, 0.4348], ["Si", 0.6667, 0.6667, 0.4348], ["Si", 0.8333, 0.0, 0.4348], ["Si", 0.6667, 0.1667, 0.4348], ["Si", 0.8333, 0.5, 0.4348], ["Si", 0.0, 0.8333, 0.4348], ["Si", 0.0, 0.3333, 0.4348], ["C", 1.0, 0.5, 0.4212], ["C", 0.1667, 0.8333, 0.4212], ["C", 0.0, 0.0, 0.4212], ["C", 0.1667, 0.3333, 0.4212], ["C", 0.3333, 0.6667, 0.4212], ["C", 0.3333, 0.1667, 0.4212], ["C", 0.5, 0.5, 0.4212], ["C", 0.6667, 0.8333, 0.4212], ["C", 0.5, 1.0, 0.4212], ["C", 0.6667, 0.3333, 0.4212], ["C", 0.8333, 0.6667, 0.4212], ["C", 0.8333, 0.1667, 0.4212], ["Si", 1.0, 0.5, 0.3797], ["Si", 0.1667, 0.8333, 0.3797], ["Si", 0.0, 0.0, 0.3797], ["Si", 0.1667, 0.3333, 0.3797], ["Si", 0.3333, 0.6667, 0.3797], ["Si", 0.3333, 0.1667, 0.3797], ["Si", 0.5, 0.5, 0.3797], ["Si", 0.6667, 0.8333, 0.3797], ["Si", 0.5, 1.0, 0.3797], ["Si", 0.6667, 0.3333, 0.3797], ["Si", 0.8333, 0.6667, 0.3797], ["Si", 0.8333, 0.1667, 0.3797], ["C", 0.1667, 0.6667, 0.3659], ["C", 0.3333, 0.0, 0.3659], ["C", 0.1667, 0.1667, 0.3659], ["C", 0.3333, 0.5, 0.3659], ["C", 0.5, 0.8333, 0.3659], ["C", 0.5, 0.3333, 0.3659], ["C", 0.6667, 0.6667, 0.3659], ["C", 0.8333, 0.0, 0.3659], ["C", 0.6667, 0.1667, 0.3659], ["C", 0.8333, 0.5, 0.3659], ["C", 0.0, 0.8333, 0.3659], ["C", 0.0, 0.3333, 0.3659], ["H", 0.1667, 0.6667, 0.3424], ["H", 0.3333, 0.0, 0.3424], ["H", 0.1667, 0.1667, 0.3424], ["H", 0.3333, 0.5, 0.3424], ["H", 0.5, 0.8333, 0.3424], ["H", 0.5, 0.3333, 0.3424], ["H", 0.6667, 0.6667, 0.3424], ["H", 0.8333, 0.0, 0.3424], ["H", 0.6667, 0.1667, 0.3424], ["H", 0.8333, 0.5, 0.3424], ["H", 0.0, 0.8333, 0.3424], ["H", 0.0, 0.3333, 0.3424], ["Si", 0.0007, 0.5045, 0.999], ["Si", 0.1673, 0.8337, 0.0], ["Si", 0.0001, 0.0017, 0.9994], ["Si", 0.1669, 0.3342, 0.0012], ["Si", 0.3318, 0.6682, 0.0022], ["Si", 0.3311, 0.1658, 0.9996], ["Si", 0.4957, 0.5037, 0.0005], ["Si", 0.666, 0.834, 0.9991], ["Si", 0.5033, 0.0027, 0.0001], ["Si", 0.6642, 0.3357, 0.9987], ["Si", 0.8294, 0.6649, 0.9991], ["Si", 0.8362, 0.1708, 0.9994], ["C", 0.1656, 0.6688, 0.0144], ["C", 0.3341, 0.0013, 0.0133], ["C", 0.166, 0.1661, 0.0138], ["C", 0.3312, 0.5014, 0.0149], ["C", 0.501, 0.8352, 0.0139], ["C", 0.4973, 0.3346, 0.013], ["C", 0.6654, 0.6673, 0.0135], ["C", 0.8338, 0.0019, 0.013], ["C", 0.6684, 0.1704, 0.0128], ["C", 0.8316, 0.5003, 0.013], ["C", 0.999, 0.8335, 0.0124], ["C", 0.001, 0.3371, 0.0135], ["Si", 0.166, 0.6669, 0.0554], ["Si", 0.3334, 0.0001, 0.0549], ["Si", 0.1663, 0.1661, 0.0551], ["Si", 0.3328, 0.5001, 0.0557], ["Si", 0.5006, 0.8338, 0.0551], ["Si", 0.4995, 0.3335, 0.0548], ["Si", 0.6665, 0.6666, 0.0549], ["Si", 0.8335, 0.0002, 0.0547], ["Si", 0.6672, 0.1676, 0.0547], ["Si", 0.8328, 0.4998, 0.0546], ["Si", 0.9996, 0.8332, 0.0546], ["Si", 1.0, 0.3342, 0.0549], ["C", 0.1667, 0.5, 0.0688], ["C", 0.3333, 0.8333, 0.0688], ["C", 0.1667, 1.0, 0.0688], ["C", 0.3333, 0.3333, 0.0688], ["C", 0.5, 0.6667, 0.0688], ["C", 0.5, 0.1667, 0.0688], ["C", 0.6667, 0.5, 0.0688], ["C", 0.8333, 0.8333, 0.0688], ["C", 0.6667, 1.0, 0.0688], ["C", 0.8333, 0.3333, 0.0688], ["C", 0.0, 0.6667, 0.0688], ["C", 0.0, 0.1667, 0.0688], ["Si", 0.1667, 0.5, 0.1103], ["Si", 0.3333, 0.8333, 0.1103], ["Si", 0.1667, 1.0, 0.1103], ["Si", 0.3333, 0.3333, 0.1103], ["Si", 0.5, 0.6667, 0.1103], ["Si", 0.5, 0.1667, 0.1103], ["Si", 0.6667, 0.5, 0.1103], ["Si", 0.8333, 0.8333, 0.1103], ["Si", 0.6667, 1.0, 0.1103], ["Si", 0.8333, 0.3333, 0.1103], ["Si", 0.0, 0.6667, 0.1103], ["Si", 0.0, 0.1667, 0.1103], ["C", 0.1667, 0.6667, 0.1241], ["C", 0.3333, 0.0, 0.1241], ["C", 0.1667, 0.1667, 0.1241], ["C", 0.3333, 0.5, 0.1241], ["C", 0.5, 0.8333, 0.1241], ["C", 0.5, 0.3333, 0.1241], ["C", 0.6667, 0.6667, 0.1241], ["C", 0.8333, 0.0, 0.1241], ["C", 0.6667, 0.1667, 0.1241], ["C", 0.8333, 0.5, 0.1241], ["C", 0.0, 0.8333, 0.1241], ["C", 0.0, 0.3333, 0.1241], ["Si", 0.1667, 0.6667, 0.1655], ["Si", 0.3333, 0.0, 0.1655], ["Si", 0.1667, 0.1667, 0.1655], ["Si", 0.3333, 0.5, 0.1655], ["Si", 0.5, 0.8333, 0.1655], ["Si", 0.5, 0.3333, 0.1655], ["Si", 0.6667, 0.6667, 0.1655], ["Si", 0.8333, 0.0, 0.1655], ["Si", 0.6667, 0.1667, 0.1655], ["Si", 0.8333, 0.5, 0.1655], ["Si", 0.0, 0.8333, 0.1655], ["Si", 0.0, 0.3333, 0.1655], ["C", 1.0, 0.5, 0.1791], ["C", 0.1667, 0.8333, 0.1791], ["C", 0.0, 0.0, 0.1791], ["C", 0.1667, 0.3333, 0.1791], ["C", 0.3333, 0.6667, 0.1791], ["C", 0.3333, 0.1667, 0.1791], ["C", 0.5, 0.5, 0.1791], ["C", 0.6667, 0.8333, 0.1791], ["C", 0.5, 1.0, 0.1791], ["C", 0.6667, 0.3333, 0.1791], ["C", 0.8333, 0.6667, 0.1791], ["C", 0.8333, 0.1667, 0.1791], ["Si", 1.0, 0.5, 0.2206], ["Si", 0.1667, 0.8333, 0.2206], ["Si", 0.0, 0.0, 0.2206], ["Si", 0.1667, 0.3333, 0.2206], ["Si", 0.3333, 0.6667, 0.2206], ["Si", 0.3333, 0.1667, 0.2206], ["Si", 0.5, 0.5, 0.2206], ["Si", 0.6667, 0.8333, 0.2206], ["Si", 0.5, 1.0, 0.2206], ["Si", 0.6667, 0.3333, 0.2206], ["Si", 0.8333, 0.6667, 0.2206], ["Si", 0.8333, 0.1667, 0.2206], ["C", 0.1667, 0.6667, 0.2344], ["C", 0.3333, 0.0, 0.2344], ["C", 0.1667, 0.1667, 0.2344], ["C", 0.3333, 0.5, 0.2344], ["C", 0.5, 0.8333, 0.2344], ["C", 0.5, 0.3333, 0.2344], ["C", 0.6667, 0.6667, 0.2344], ["C", 0.8333, 0.0, 0.2344], ["C", 0.6667, 0.1667, 0.2344], ["C", 0.8333, 0.5, 0.2344], ["C", 0.0, 0.8333, 0.2344], ["C", 0.0, 0.3333, 0.2344], ["H", 0.1667, 0.6667, 0.2579], ["H", 0.3333, 0.0, 0.2579], ["H", 0.1667, 0.1667, 0.2579], ["H", 0.3333, 0.5, 0.2579], ["H", 0.5, 0.8333, 0.2579], ["H", 0.5, 0.3333, 0.2579], ["H", 0.6667, 0.6667, 0.2579], ["H", 0.8333, 0.0, 0.2579], ["H", 0.6667, 0.1667, 0.2579], ["H", 0.8333, 0.5, 0.2579], ["H", 0.0, 0.8333, 0.2579], ["H", 0.0, 0.3333, 0.2579], ["O", 0.0057, 0.5229, 0.9637], ["Sc", 0.8606, 0.8308, 0.6622], ["O", 0.6703, 0.8314, 0.9637], ["O", 0.7318, 0.1633, 0.8144], ["O", 0.9361, 0.4298, 0.8343], ["O", 0.078, 0.6702, 0.8747], ["O", 0.3268, 0.6683, 0.9663], ["Sc", 0.9492, 0.2322, 0.8238], ["Ba", 0.649, 0.2675, 0.7369], ["O", 0.6724, 0.3437, 0.6367], ["Sc", 0.0188, 0.4433, 0.8795], ["Sc", 0.2921, 0.8117, 0.8736], ["Sc", 0.7243, 0.3547, 0.8217], ["O", 0.0078, 0.0075, 0.9624], ["O", 0.2364, 0.7075, 0.8226], ["O", 0.9226, 0.324, 0.7502], ["O", 0.7948, 0.7611, 0.7678], ["O", 0.3213, 0.0244, 0.6971], ["O", 0.0488, 0.8166, 0.8086], ["O", 0.8236, 0.6564, 0.6373], ["O", 0.3758, 0.7266, 0.9091], ["Sc", 0.1799, 0.5104, 0.6599], ["O", 0.1977, 0.3706, 0.7475], ["Sc", 0.1555, 0.0275, 0.718], ["O", 0.3268, 0.1621, 0.9629], ["O", 0.8709, 0.4431, 0.9063], ["O", 0.484, 0.3816, 0.6942], ["Sc", 0.2963, 0.5073, 0.9383], ["Sc", 0.8055, 0.8578, 0.7232], ["O", 0.5623, 0.2351, 0.8474], ["Sc", 0.6591, 0.5031, 0.6688], ["O", 0.2293, 0.518, 0.8655], ["Sc", 0.8355, 0.344, 0.66], ["O", 0.8507, 0.1794, 0.9636], ["O", 0.1583, 0.6621, 0.7616], ["O", 0.6305, 0.3953, 0.7839], ["O", 0.4743, 0.5013, 0.9646], ["Sc", 0.5131, 0.0405, 0.8315], ["Sc", 0.6736, 0.5938, 0.7964], ["Ba", 0.6518, 0.9162, 0.7842], ["Sc", 0.2138, 0.3289, 0.881], ["O", 0.3315, 0.1643, 0.6356], ["O", 0.8369, 0.1762, 0.6359], ["O", 0.9492, 0.0465, 0.8103], ["O", 0.9925, 0.33, 0.6847], ["O", 0.3231, 0.9605, 0.9091], ["O", 0.5346, 0.3076, 0.9026], ["Sc", 0.9911, 0.9305, 0.7815], ["Sc", 0.3271, 0.5775, 0.8279], ["O", 0.9766, 0.0423, 0.7428], ["O", 0.9984, 0.232, 0.8645], ["Sc", 0.8068, 0.8226, 0.9355], ["O", 0.6487, 0.337, 0.9628], ["O", 0.3335, 0.6622, 0.6355], ["O", 0.6233, 0.854, 0.7319], ["Sc", 0.1056, 0.4593, 0.7712], ["Sc", 0.4825, 0.344, 0.9423], ["Ba", 0.448, 0.5659, 0.7301], ["Sc", 0.5509, 0.7633, 0.8856], ["O", 0.16, 0.8272, 0.6366], ["O", 0.6939, 0.8326, 0.636], ["O", 0.1562, 0.1959, 0.6922], ["O", 0.5068, 0.0005, 0.964], ["Sc", 0.5579, 0.4923, 0.8776], ["O", 0.3108, 0.9824, 0.8497], ["O", 0.1746, 0.3326, 0.6372], ["Sc", 0.0111, 0.6474, 0.8341], ["O", 0.4771, 0.5754, 0.793], ["O", 0.1784, 0.8375, 0.9633], ["O", 0.1062, 0.3732, 0.9146], ["O", 0.0031, 0.006, 0.6358], ["O", 0.993, 0.8517, 0.7005], ["Sc", 0.9851, 0.1538, 0.662], ["O", 0.9899, 0.8182, 0.9173], ["O", 0.685, 0.6904, 0.9002], ["O", 0.8253, 0.6639, 0.9629], ["Ba", 0.5375, 0.8396, 0.6757], ["O", 0.8494, 0.008, 0.9129], ["Sc", 0.1669, 0.9874, 0.9336], ["O", 0.3995, 0.4534, 0.9084], ["Ba", 0.6857, 0.1797, 0.9212], ["O", 0.276, 0.6082, 0.6948], ["O", 0.4905, 0.4782, 0.6378], ["Ba", 0.3187, 0.2713, 0.7965], ["O", 0.7751, 0.5695, 0.8318], ["Sc", 0.0239, 0.2393, 0.7251], ["Sc", 0.234, 0.8409, 0.7871], ["O", 0.5167, 0.8983, 0.8604], ["O", 0.0041, 0.4982, 0.6366], ["Sc", 0.9395, 0.6091, 0.9334], ["O", 0.1561, 0.3887, 0.808], ["O", 0.1878, 0.988, 0.7614], ["O", 0.5173, 0.6299, 0.8531], ["O", 0.4459, 0.9775, 0.7905], ["Ba", 0.0509, 0.6458, 0.7116], ["Sc", 0.3752, 0.1544, 0.8765], ["Sc", 0.3214, 0.9924, 0.6556], ["O", 0.7829, 0.4353, 0.6922], ["Ba", 0.9567, 0.9419, 0.8676], ["O", 0.1869, 0.1326, 0.9007], ["Sc", 0.999, 0.1774, 0.9381], ["Sc", 0.3536, 0.8418, 0.9423], ["O", 0.8444, 0.9956, 0.6867], ["Sc", 0.3333, 0.3056, 0.6648], ["O", 0.359, 0.3158, 0.8542], ["O", 0.701, 0.6888, 0.6908], ["O", 0.495, 0.0001, 0.6371], ["O", 0.1719, 0.331, 0.9653]]}, "definitions": "The barrier for holes is the channel's valence edge less the insulator's, and that for electrons is the insulator's conduction edge less the channel's. By our own rule, the glass's valence edge passes over one filled level for every 20 anions, which in oxides usually puts it 0.2 to 0.7 eV under the highest, and with nitrogen can put it further. Its conduction edge passes over up to as many empty levels that are spread over fewer than ten atoms.", "run_times": ["r²SCAN and HSE06 on the channel's crystal (8 atoms): 8 s on 16 vCPUs (Intel Xeon).", "melt, quench and vibrations of the glass with PET-MAD, 6 runs (108 atoms): 1,109 to 1,247 s each on 4 vCPUs (Intel Xeon).", "r²SCAN relaxation of the glass in the DFT code, 6 runs (108 atoms): 198 to 375 s each on 16 vCPUs (AMD EPYC, Intel Xeon).", "levels of the glass in the DFT code, once with HSE06 and twice with dielectric-dependent PBE0, 6 runs (108 atoms): 497 to 1,147 s each on 16 vCPUs (Intel Xeon).", "melt and quench of the insulator on the channel with PET-MAD, 10 runs (276 atoms): 620 to 1,332 s each on 16 vCPUs (AMD EPYC, Intel Xeon).", "r²SCAN relaxation of the stack in the DFT code, 10 runs (372 atoms): 246 to 1,023 s each on 16 vCPUs (AMD EPYC, Intel Xeon)."]}